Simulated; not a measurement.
{"formula": "MgSc2I6", "space_group": "C2/m", "property": "orbital make-up of the electronic states", "method": {"name": "r²SCAN+rVV10, with Löwdin's projections of the states", "program": "our DFT code", "known_error": "In our tests on 61 crystals, our DFT code and VASP agreed within 0.05 eV on a centre and 1 point on a share nine times in ten, but another choice of orbitals often changes a share by 10 to 60% of itself, and typically moves a centre by 0.1 eV, or by 0.3 for an early metal's d and 0.7 for a metal's p."}, "notes": ["Our DFT code projects the states on free atoms' orbitals, made orthogonal by Löwdin's method, and our own script averages over energy, so counts and shares are approximate.", "A shell's centre is the mean energy of the middle 80% of its filled states, over all its element's atoms, and its marks are the means around their 10% and 90% points. Its count includes its share of the bonds, so a formally empty shell has one too.", "Energies are from the valence-band top, and states are counted down to −17 eV. A shell may have gaps between its marks, so its centre is a mean and needn't be a level. Weight in a distant band can pull a mark far out, and the centre too.", "The shares of the highest filled and the lowest empty state are means over any states that are degenerate with them. Those within 0.3 eV can differ, since a flatter band nearby can outweigh that state.", "The rest of the states lies in shells that aren't named, such as most elements' outer s, or in no orbital, as between the atoms. Most metals' empty p shells aren't projected on, so their neighbours' counts and shares take in part of that weight.", "The d shell of Sc is wide enough to take in part of the neighbours' states, so its weight in the filled states can be too high.", "These states are calculated without spin–orbit coupling, which would split I 5p.", "The remaining notes are on the crystal's structure and ground state.", "Without a U, the gap in r²SCAN+rVV10 of a compound with moments on an open d shell can be several times too narrow.", "r²SCAN+rVV10 can choose the wrong magnetic order, or give one to a crystal that really has none."], "caution": "The crystal's structure or ground state is in some doubt; see the notes after the results.", "structure": {"cell": {"a": 15.735, "b": 4.062, "c": 10.043, "beta": 108.92}, "sites": [["Mg", "2a", 0, 0, 0], ["Sc", "4i", 0.315, 0, 0.6362], ["I", "4i", 0.0381, 0, 0.3053], ["I", "4i", 0.3174, 0, 0.3482], ["I", "4i", 0.3631, 0, 0.9612]], "relaxed_in": "r²SCAN+rVV10", "starting_structure": "a calculated one from the Alexandria database"}, "values": {"filled_shells": {"Sc 3d": {"electrons_per_atom": 1.9, "centre_eV": -2.5, "lower_mark_eV": null, "upper_mark_eV": -0.2}, "I 5p": {"electrons_per_atom": 5.4, "centre_eV": -4.2, "lower_mark_eV": -5.7, "upper_mark_eV": -3.0}}, "shares_within_0.3_eV_of_the_valence_band_top_percent": {"Sc 3d": 83, "I 5p": 10, "the rest": 7}, "shares_within_0.3_eV_of_the_conduction_band_bottom_percent": {"Sc 3d": 90, "I 5p": 6, "the rest": 4}, "shares_of_the_highest_filled_state_percent": {"Sc 3d": 80, "I 5p": 13, "the rest": 7}, "shares_of_the_lowest_empty_state_percent": {"Sc 3d": 92, "I 5p": 5, "the rest": 4}}, "ground_state": {"method": "r²SCAN+rVV10", "program": "our DFT code", "energy_above_hull_meV_per_atom": 1, "magnetic_order": "antiferromagnetic", "kind_of_order_is_decided_in_this_method": false}, "notes_on_the_results": {"notes": ["Part of Sc 3d lies far down, among the s bands, which pull its lower mark down to −7.5 eV, so that isn't given as a value.", "The remaining notes are on the crystal's structure and ground state.", "The magnetic order is undecided, since the lowest states are too close to rank with confidence.", "The ground state's band edges weren't searched for again with spin–orbit coupling, so its gap with that may be too wide."]}, "run_times": {"this_property": ["Our DFT code, r²SCAN+rVV10 single point with density of states (18 atoms, 8×8×8 k-mesh, 14×14×14 k-mesh for the density of states, spin-polarised): 14 min on 16 vCPUs (Intel Xeon)."]}}